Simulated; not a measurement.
{"material": "HfSSe on WSTe", "family": "stacked monolayers of transition-metal dichalcogenides", "design": {"first": "WSTe", "second": "HfSSe"}, "what": "The band offsets of one monolayer on another. The barrier for an electron is the second sheet's conduction edge less the first's, and for a hole the first's valence edge less the second's. Where a sheet's two faces are of different elements, the one named last faces the other sheet. A polar sheet's free structure may be given either way up. No sheet's stability was tested. Structures are Cartesian, in Å.", "method": "Each free sheet is relaxed in r²SCAN+rVV10 within its structure type, after a rough relaxation in PBEsol. Its band edges against the vacuum are HSE06's, with r²SCAN's shift by spin–orbit coupling. A slightly strained common cell, relaxed in r²SCAN+rVV10, adds the dipole that joining makes. It stands for a twisted or incommensurate stack, on which the spacing and binding depend. The sheets' mixing of states and screening of each other are left out, as are excitons, and an alloy is one ordered cell. All is in VASP, without spin polarisation.", "check_against_measurements": {"summary": "Five measured barriers for electrons, all between dichalcogenides of Mo, W or Pt, were missed by 0.07 eV on average, and the difference between two that share a sheet by 0.13 eV, against 0.29 for predicting no change. Three are differences of excitons' energies that neglect their binding, so are probably too small (Baranowski 2017, Catanzaro 2023, Zhao 2024), one is converted from a valence offset (Li 2021, with Goryca 2019's gaps), and the only one from tunnelling spectra was missed by 0.26 eV (Zhang 2025). No polar sheet, no sheet of Zr, Hf or Pd, and no gap or binding energy was checked.", "properties": {"barrier for electrons": {"bar": "missed, with only five measured junctions and four independent changes, where it asks for six of each (their error in a change was 0.13 eV, against 0.29 for predicting none)", "least_change_taken_as_resolved": "0.3 eV"}}, "failed": {"barrier for holes": "an error in a change of 1.12 eV, against a bar of 0.35 and 1.07 for predicting no change, mostly through three doubtful measurements among nine"}}, "caution": "Some of these results are doubtful; see the notes after them.", "first": {"name": "WSTe", "formula": "WTeS", "structure_type": "trigonal prisms, like MoS₂", "edges_against_the_facing_vacuum_eV": {"r2SCAN": {"valence": -4.419, "conduction": -3.064}, "HSE06": {"valence": -4.64, "conduction": -2.903}, "HSE06_with_spin_orbit_shift": {"valence": -4.597, "conduction": -2.948}}, "edges_in_this_cell's_zone": ["0.06 Å⁻¹ from Γ", "K"], "gap_eV": 1.649, "least_direct_gap_eV": 1.746, "vacuum_rise_from_far_to_facing_side_eV": -1.481, "before_relaxing": {"symbols": ["S", "W", "Te"], "cell": [[3.1702, 0.0, 0.0], [-1.5851, 2.745474, 0.0], [0.0, 0.0, 17.635568]], "positions": [[0.0, 1.830316, 7.0], [0.0, 0.0, 8.583144], [0.0, 1.830316, 10.635568]]}, "relaxed": {"symbols": ["S", "W", "Te"], "cell": [[3.349885, 0.0, 0.0], [-1.674943, 2.901086, 0.0], [0.0, 0.0, 17.371237]], "positions": [[-0.0, 1.934057, 7.0], [-0.0, 0.0, 8.476005], [-0.0, 1.934057, 10.371237]]}}, "second": {"name": "HfSSe", "formula": "HfSeS", "structure_type": "octahedra, like CdI₂", "edges_against_the_facing_vacuum_eV": {"r2SCAN": {"valence": -6.143, "conduction": -4.984}, "HSE06": {"valence": -6.394, "conduction": -4.838}, "HSE06_with_spin_orbit_shift": {"valence": -6.246, "conduction": -4.835}}, "edges_in_this_cell's_zone": ["Γ", "M"], "gap_eV": 1.411, "least_direct_gap_eV": 2.289, "vacuum_rise_from_far_to_facing_side_eV": 0.069, "before_relaxing": {"symbols": ["S", "Hf", "Se"], "cell": [[3.6465, 0.0, 0.0], [-1.82325, 3.157962, 0.0], [0.0, 0.0, 17.129279]], "positions": [[-0.0, 2.105308, 7.0], [0.0, 0.0, 8.438812], [1.82325, 1.052654, 10.129279]]}, "relaxed": {"symbols": ["S", "Hf", "Se"], "cell": [[3.689182, 0.0, 0.0], [-1.844591, 3.194925, 0.0], [0.0, 0.0, 16.992775]], "positions": [[-0.0, 2.12995, 7.0], [-0.0, 0.0, 8.385896], [1.844591, 1.064975, 9.992775]]}}, "alignment": "type II or III, which this method doesn't settle. In the free sheets the conduction edge of HfSSe is 0.24 eV below the valence edge of WSTe, and with the dipole it is 0.16 eV above", "barriers_from_first_into_second_eV": {"electron": -1.488, "hole": 1.25}, "stack": {"principal_strains": [[-0.0143, -0.0143], [0.0149, 0.0149]], "spacing_A": 3.734, "rigid_binding_meV_per_A2": 16.41, "rise_of_second_sheet_by_the_dipole_eV": 0.4, "before_relaxing": {"symbols": ["S", "W", "Te", "S", "W", "Te", "S", "W", "Te", "S", "W", "Te", "S", "W", "Te", "S", "W", "Te", "S", "W", "Te", "S", "W", "Te", "S", "W", "Te", "S", "Hf", "Se", "S", "Hf", "Se", "S", "Hf", "Se", "S", "Hf", "Se", "S", "Hf", "Se", "S", "Hf", "Se", "S", "Hf", "Se"], "cell": [[9.90621, 0.0, 0.0], [-4.953106, 8.57903, 0.0], [0.0, 0.0, 23.793012]], "positions": [[0.0, 1.906451, 7.0], [0.0, 0.0, 8.476005], [0.0, 1.906451, 10.371237], [-1.651035, 4.766128, 7.0], [-1.651035, 2.859677, 8.476005], [-1.651035, 4.766128, 10.371237], [-3.302071, 7.625804, 7.0], [-3.302071, 5.719354, 8.476005], [-3.302071, 7.625804, 10.371237], [3.30207, 1.906451, 7.0], [3.30207, 0.0, 8.476005], [3.30207, 1.906451, 10.371237], [1.651035, 4.766128, 7.0], [1.651035, 2.859677, 8.476005], [1.651035, 4.766128, 10.371237], [-1e-06, 7.625804, 7.0], [-1e-06, 5.719354, 8.476005], [-1e-06, 7.625804, 10.371237], [6.60414, 1.906451, 7.0], [6.60414, 0.0, 8.476005], [6.60414, 1.906451, 10.371237], [4.953105, 4.766128, 7.0], [4.953105, 2.859677, 8.476005], [4.953105, 4.766128, 10.371237], [3.30207, 7.625804, 7.0], [3.302069, 5.719354, 8.476005], [3.30207, 7.625804, 10.371237], [5.263105, 3.029677, 16.793012], [5.970691, 5.072303, 15.407116], [3.847932, 4.663778, 13.800237], [1.017586, 7.93198, 16.793012], [6.678278, 1.395576, 15.407116], [4.555519, 0.987051, 13.800237], [1.725172, 4.255253, 16.793012], [2.432759, 6.297879, 15.407116], [0.309999, 5.889354, 13.800237], [2.432759, 0.578525, 16.793012], [3.140346, 2.621152, 15.407116], [1.017586, 2.212626, 13.800237], [-1.81276, 5.480828, 16.793012], [-1.105174, 7.523455, 15.407116], [-3.227933, 7.114929, 13.800237], [8.801037, 1.804101, 16.793012], [-0.397587, 3.846727, 15.407116], [7.385864, 3.438202, 13.800237], [4.555518, 6.706404, 16.793012], [0.31, 0.17, 15.407116], [3.140345, 8.340505, 13.800237]]}, "relaxed": {"symbols": ["S", "W", "Te", "S", "W", "Te", "S", "W", "Te", "S", "W", "Te", "S", "W", "Te", "S", "W", "Te", "S", "W", "Te", "S", "W", "Te", "S", "W", "Te", "S", "Hf", "Se", "S", "Hf", "Se", "S", "Hf", "Se", "S", "Hf", "Se", "S", "Hf", "Se", "S", "Hf", "Se", "S", "Hf", "Se"], "cell": [[9.90621, 0.0, 0.0], [-4.953106, 8.57903, 0.0], [0.0, 0.0, 24.096895]], "positions": [[-0.000605, 1.907262, 7.000863], [-0.000885, 0.000359, 8.489538], [-0.004223, 1.905202, 10.41082], [-1.650392, 4.766324, 7.001661], [-1.652492, 2.860499, 8.493864], [-1.650199, 4.768612, 10.415394], [-3.301577, 7.626131, 7.0], [-3.300973, 5.719655, 8.491781], [-3.302677, 7.629125, 10.404866], [3.301871, 1.906981, 7.001339], [3.303154, 0.00132, 8.492508], [3.300091, 1.907835, 10.414106], [1.650666, 4.765875, 7.001841], [1.650165, 2.859677, 8.493892], [1.651802, 4.764617, 10.416415], [0.00012, 7.625566, 7.00156], [0.000627, 5.719557, 8.494903], [0.000288, 7.626418, 10.415244], [6.603971, 1.906413, 7.001427], [6.603819, -0.000249, 8.493135], [6.603742, 1.904991, 10.414804], [4.953515, 4.765729, 7.000868], [4.953181, 2.859284, 8.493725], [4.956909, 4.766715, 10.410735], [3.301452, 7.625118, 7.000283], [3.302362, 5.717226, 8.492375], [3.303308, 7.621917, 10.406947], [5.26427, 3.029641, 17.094496], [5.971017, 5.072427, 15.736389], [3.844522, 4.664048, 14.145999], [1.015551, 7.93113, 17.095314], [6.6784, 1.395667, 15.737808], [4.556126, 0.987098, 14.143928], [1.724342, 4.255458, 17.094419], [2.432623, 6.297242, 15.735674], [0.309576, 5.888943, 14.14214], [2.434155, 0.577832, 17.094943], [3.140103, 2.620947, 15.737211], [1.020988, 2.213849, 14.146122], [-1.811393, 5.480796, 17.095895], [-1.104621, 7.523425, 15.736177], [-3.227941, 7.110841, 14.152054], [8.801784, 1.804173, 17.096895], [-0.397947, 3.847048, 15.735686], [7.386576, 3.437145, 14.143744], [4.554802, 6.706965, 17.094422], [0.309789, 0.1704, 15.735563], [3.13924, 8.344462, 14.149695]]}}, "notes_on_the_results": {"warnings": ["Whatever its alignment is said to be, the junction has next to no gap, by HSE06's or r²SCAN's edges or at the k-points of the strained stack. Electrons can then cross between the sheets, which the stack's coarse k-mesh counts badly, so the dipole, the barriers and the type of alignment are unreliable."]}, "run_times": ["r²SCAN+rVV10 relaxation of a free sheet in VASP, on 10×10 k-points (3 atoms): 247 s on 16 vCPUs (Intel Xeon).", "r²SCAN and HSE06 bands of a free sheet in VASP, on 18×18 k-points (3 atoms): 421 s on 16 vCPUs (AMD EPYC).", "r²SCAN bands of a free sheet with spin–orbit coupling in VASP, on 36×36 k-points (3 atoms): 406 s on 16 vCPUs (Intel Xeon).", "r²SCAN+rVV10 relaxation of a free sheet in VASP, on 9×9 k-points (3 atoms): 1,118 s on 16 vCPUs (AMD EPYC).", "r²SCAN and HSE06 bands of a free sheet in VASP, on 12×12 k-points (3 atoms): 145 s on 16 vCPUs (Intel Xeon).", "r²SCAN bands of a free sheet with spin–orbit coupling in VASP, on 24×24 k-points (3 atoms): 318 s on 16 vCPUs (Intel Xeon).", "r²SCAN+rVV10 search for the stack's spacing in VASP, on 3×3 k-points (48 atoms): 3,823 s on 16 vCPUs (AMD EPYC).", "r²SCAN+rVV10 relaxation of the stack in VASP, on 3×3 k-points (48 atoms): 3,992 s on 16 vCPUs (AMD EPYC).", "r²SCAN+rVV10 energy and dipole of the stack in VASP, on 3×3 k-points (48 atoms): 1,298 s on 16 vCPUs (AMD EPYC).", "r²SCAN+rVV10 energy and dipole of the stack's lower sheet in VASP, on 3×3 k-points (27 atoms): 534 s on 16 vCPUs (Intel Xeon).", "r²SCAN+rVV10 energy and dipole of the stack's upper sheet in VASP, on 3×3 k-points (21 atoms): 768 s on 16 vCPUs (AMD EPYC)."]}